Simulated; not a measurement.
{"material": "amorphous Ga₀.₈La₀.₂O₁.₀₉N₀.₂₇ on GaN", "family": "amorphous insulators on GaN and silicon carbide", "design": {"channel": "GaN", "host": "Ga", "guest": "La", "share": 0.2, "nitrogen": 0.2}, "what": "one periodic stack of amorphous Ga₀.₈La₀.₂O₁.₀₉N₀.₂₇ and GaN(0001), with two interfaces", "formula": "Ga164La11H18N137O66", "method": "Quenched from the melt with the learned potential PET-MAD, and partly relaxed in r²SCAN with the channel's inner planes held. The barriers use this stack's line-up, HSE06 edges for the channel, and dielectric-dependent PBE0 edges for the vibrating glass. The channel is two mirrored halves, whose backs are capped with hydrogen and face each other across a gap.", "check_against_measurements": {"summary": "Barriers for holes were compared with 18 photoemission values from three groups, mostly of simple oxides on GaN. A change of insulator within one group's values was 0.63 eV off, against 1.03 eV for predicting no change, but among the metal oxides alone it was hardly better than predicting no change. Barriers for electrons failed the same check (1.6 eV off, no better than no change), and oxynitrides, the interface's own dipole and the other properties are unchecked.", "properties": {"barrier for holes": {"bar": "missed, with an error in a change of 0.63 eV, where 0.5 was allowed and predicting no change gives 1.03", "least_change_taken_as_resolved": "0.65 eV"}}, "failed": {"barrier for electrons": "an error in a change of 1.63 eV, against a bar of 0.50 and 1.60 for predicting no change"}}, "known_limit": "Against 12 measured cases on GaN and SiC, ten of this method's conduction edges were within about 0.8 eV, as often high as low. MgO's was about 3 eV too low, and that of an oxide of Al and Ti 1.5 eV too high. So a change in the barrier for electrons between insulators was no better than predicting none.", "caveats": ["By our own rule, a cell is partly crystallised if its cations' strongest Bragg peak is over half a perfect crystal's. Glassy ones have 0.15 to 0.4 of it, and some lie between.", "The hybrid's gaps of these glasses can miss those of real films by about 2 eV either way. Silica's is 9.9 eV against a measured 8.9 (Afanas'ev and Stesmans, 2000), and MgO's barriers on GaN are 2.3 eV for holes and 0.1 for electrons, against a measured 1.2 and 2.8 (Supardan and colleagues, 2019)."], "against_photoemission": "This very pair wasn't compared. In the check's Ga₂O₃ on GaN, the insulator's conduction edge over the channel's valence edge is 0.38 eV below one group's measured value, and the barrier for holes is within 0.1 eV of one group's measured value. Nitrogen moves the valence edge, and this design may miss by another amount.", "quench_ps": 13.8, "partly_crystallised": false, "strongest_bragg_peak_of_the_cations": 0.258, "barriers_ev": {"electrons": 1.149, "holes": -0.317}, "r2scan_gap_at_one_k_point_ev": 0.958, "largest_force_left_ev_angstrom": 0.091, "structure_from_learned_potential": {"lattice_angstrom": [[9.567, 5.524, 0.0], [-9.567, 5.524, 0.0], [0.0, 0.0, 48.683]], "sites_fractional": [["Ga", 0.9966, 0.4995, 0.5755], ["Ga", 0.1665, 0.8343, 0.5747], ["Ga", 0.9932, 0.9979, 0.579], ["Ga", 0.1618, 0.3338, 0.5759], ["Ga", 0.33, 0.6674, 0.5741], ["Ga", 0.328, 0.1668, 0.5769], ["Ga", 0.4945, 0.5014, 0.5747], ["Ga", 0.666, 0.8335, 0.5758], ["Ga", 0.4956, 0.9998, 0.5763], ["Ga", 0.6646, 0.3367, 0.5756], ["Ga", 0.8367, 0.6696, 0.5761], ["Ga", 0.8294, 0.1662, 0.5734], ["N", 0.1615, 0.6655, 0.5624], ["N", 0.3327, 0.0037, 0.5632], ["N", 0.1601, 0.1639, 0.5643], ["N", 0.3282, 0.4989, 0.5619], ["N", 0.4995, 0.8348, 0.5628], ["N", 0.4956, 0.3328, 0.5634], ["N", 0.667, 0.6664, 0.5639], ["N", 0.8329, 0.9999, 0.5627], ["N", 0.6619, 0.1684, 0.5632], ["N", 0.8312, 0.5014, 0.5628], ["N", 0.9993, 0.8374, 0.5633], ["N", 0.9965, 0.3338, 0.5623], ["Ga", 0.1658, 0.6664, 0.5224], ["Ga", 0.3338, 0.0011, 0.5229], ["Ga", 0.1651, 0.1656, 0.5236], ["Ga", 0.3325, 0.4995, 0.5223], ["Ga", 0.5003, 0.8338, 0.5228], ["Ga", 0.4991, 0.3327, 0.523], ["Ga", 0.6672, 0.6668, 0.5231], ["Ga", 0.8342, 0.9997, 0.5228], ["Ga", 0.6656, 0.1668, 0.5227], ["Ga", 0.8332, 0.5003, 0.5227], ["Ga", 0.9999, 0.8346, 0.5231], ["Ga", 0.0004, 0.334, 0.5224], ["N", 0.0, 0.5, 0.5098], ["N", 0.1667, 0.8333, 0.5098], ["N", 0.0, 0.0, 0.5098], ["N", 0.1667, 0.3333, 0.5098], ["N", 0.3333, 0.6667, 0.5098], ["N", 0.3333, 0.1667, 0.5098], ["N", 0.5, 0.5, 0.5098], ["N", 0.6667, 0.8333, 0.5098], ["N", 0.5, 0.0, 0.5098], ["N", 0.6667, 0.3333, 0.5098], ["N", 0.8333, 0.6667, 0.5098], ["N", 0.8333, 0.1667, 0.5098], ["Ga", 0.0, 0.5, 0.4696], ["Ga", 0.1667, 0.8333, 0.4696], ["Ga", 0.0, 0.0, 0.4696], ["Ga", 0.1667, 0.3333, 0.4696], ["Ga", 0.3333, 0.6667, 0.4696], ["Ga", 0.3333, 0.1667, 0.4696], ["Ga", 0.5, 0.5, 0.4696], ["Ga", 0.6667, 0.8333, 0.4696], ["Ga", 0.5, 0.0, 0.4696], ["Ga", 0.6667, 0.3333, 0.4696], ["Ga", 0.8333, 0.6667, 0.4696], ["Ga", 0.8333, 0.1667, 0.4696], ["N", 0.1667, 0.6667, 0.4565], ["N", 0.3333, 1.0, 0.4565], ["N", 0.1667, 0.1667, 0.4565], ["N", 0.3333, 0.5, 0.4565], ["N", 0.5, 0.8333, 0.4565], ["N", 0.5, 0.3333, 0.4565], ["N", 0.6667, 0.6667, 0.4565], ["N", 0.8333, 1.0, 0.4565], ["N", 0.6667, 0.1667, 0.4565], ["N", 0.8333, 0.5, 0.4565], ["N", 0.0, 0.8333, 0.4565], ["N", 1.0, 0.3333, 0.4565], ["Ga", 0.1667, 0.6667, 0.4163], ["Ga", 0.3333, 1.0, 0.4163], ["Ga", 0.1667, 0.1667, 0.4163], ["Ga", 0.3333, 0.5, 0.4163], ["Ga", 0.5, 0.8333, 0.4163], ["Ga", 0.5, 0.3333, 0.4163], ["Ga", 0.6667, 0.6667, 0.4163], ["Ga", 0.8333, 1.0, 0.4163], ["Ga", 0.6667, 0.1667, 0.4163], ["Ga", 0.8333, 0.5, 0.4163], ["Ga", 0.0, 0.8333, 0.4163], ["Ga", 1.0, 0.3333, 0.4163], ["N", 0.0, 0.5, 0.4031], ["N", 0.1667, 0.8333, 0.4031], ["N", 0.0, 0.0, 0.4031], ["N", 0.1667, 0.3333, 0.4031], ["N", 0.3333, 0.6667, 0.4031], ["N", 0.3333, 0.1667, 0.4031], ["N", 0.5, 0.5, 0.4031], ["N", 0.6667, 0.8333, 0.4031], ["N", 0.5, 0.0, 0.4031], ["N", 0.6667, 0.3333, 0.4031], ["N", 0.8333, 0.6667, 0.4031], ["N", 0.8333, 0.1667, 0.4031], ["Ga", 0.0, 0.5, 0.3629], ["Ga", 0.1667, 0.8333, 0.3629], ["Ga", 0.0, 0.0, 0.3629], ["Ga", 0.1667, 0.3333, 0.3629], ["Ga", 0.3333, 0.6667, 0.3629], ["Ga", 0.3333, 0.1667, 0.3629], ["Ga", 0.5, 0.5, 0.3629], ["Ga", 0.6667, 0.8333, 0.3629], ["Ga", 0.5, 0.0, 0.3629], ["Ga", 0.6667, 0.3333, 0.3629], ["Ga", 0.8333, 0.6667, 0.3629], ["Ga", 0.8333, 0.1667, 0.3629], ["N", 0.1667, 0.6667, 0.3498], ["N", 0.3333, 1.0, 0.3498], ["N", 0.1667, 0.1667, 0.3498], ["N", 0.3333, 0.5, 0.3498], ["N", 0.5, 0.8333, 0.3498], ["N", 0.5, 0.3333, 0.3498], ["N", 0.6667, 0.6667, 0.3498], ["N", 0.8333, 1.0, 0.3498], ["N", 0.6667, 0.1667, 0.3498], ["N", 0.8333, 0.5, 0.3498], ["N", 0.0, 0.8333, 0.3498], ["N", 1.0, 0.3333, 0.3498], ["H", 0.3333, 1.0, 0.3288], ["H", 0.1667, 0.1667, 0.3288], ["H", 0.3333, 0.5, 0.3288], ["H", 0.5, 0.8333, 0.3288], ["H", 0.6667, 0.6667, 0.3288], ["H", 0.6667, 0.1667, 0.3288], ["H", 0.8333, 0.5, 0.3288], ["H", 0.0, 0.8333, 0.3288], ["H", 1.0, 0.3333, 0.3288], ["Ga", 0.0013, 0.5029, 0.9997], ["Ga", 0.1674, 0.8362, 0.9973], ["Ga", 0.0007, 0.9987, 0.0014], ["Ga", 0.1633, 0.3285, 0.9999], ["Ga", 0.3326, 0.6643, 0.0011], ["Ga", 0.3392, 0.1703, 0.9968], ["Ga", 0.5024, 0.5031, 0.0028], ["Ga", 0.67, 0.8337, 0.9996], ["Ga", 0.4973, 0.9974, 0.0025], ["Ga", 0.6706, 0.3353, 0.0032], ["Ga", 0.832, 0.6666, 0.9989], ["Ga", 0.8362, 0.1679, 0.0028], ["N", 0.1689, 0.6708, 0.0121], ["N", 0.332, 0.0019, 0.0123], ["N", 0.17, 0.1654, 0.0125], ["N", 0.3311, 0.4969, 0.0133], ["N", 0.5009, 0.8308, 0.0132], ["N", 0.5019, 0.3351, 0.0136], ["N", 0.6688, 0.6691, 0.0137], ["N", 0.8341, 0.9988, 0.014], ["N", 0.6658, 0.1651, 0.0144], ["N", 0.8362, 0.5039, 0.0134], ["N", 0.9999, 0.8309, 0.0125], ["N", 0.0026, 0.337, 0.014], ["Ga", 0.1666, 0.6677, 0.0529], ["Ga", 0.332, 0.0003, 0.0528], ["Ga", 0.1679, 0.167, 0.053], ["Ga", 0.3324, 0.4993, 0.0537], ["Ga", 0.5006, 0.8326, 0.0536], ["Ga", 0.4991, 0.3325, 0.0537], ["Ga", 0.668, 0.6676, 0.0537], ["Ga", 0.8334, 0.9994, 0.0539], ["Ga", 0.6664, 0.1662, 0.0543], ["Ga", 0.8344, 0.5014, 0.0535], ["Ga", 0.0004, 0.8327, 0.0529], ["Ga", 0.0008, 0.3344, 0.0537], ["N", 0.0, 0.5, 0.0665], ["N", 0.1667, 0.8333, 0.0665], ["N", 0.0, 0.0, 0.0665], ["N", 0.1667, 0.3333, 0.0665], ["N", 0.3333, 0.6667, 0.0665], ["N", 0.3333, 0.1667, 0.0665], ["N", 0.5, 0.5, 0.0665], ["N", 0.6667, 0.8333, 0.0665], ["N", 0.5, 0.0, 0.0665], ["N", 0.6667, 0.3333, 0.0665], ["N", 0.8333, 0.6667, 0.0665], ["N", 0.8333, 0.1667, 0.0665], ["Ga", 0.0, 0.5, 0.1067], ["Ga", 0.1667, 0.8333, 0.1067], ["Ga", 0.0, 0.0, 0.1067], ["Ga", 0.1667, 0.3333, 0.1067], ["Ga", 0.3333, 0.6667, 0.1067], ["Ga", 0.3333, 0.1667, 0.1067], ["Ga", 0.5, 0.5, 0.1067], ["Ga", 0.6667, 0.8333, 0.1067], ["Ga", 0.5, 0.0, 0.1067], ["Ga", 0.6667, 0.3333, 0.1067], ["Ga", 0.8333, 0.6667, 0.1067], ["Ga", 0.8333, 0.1667, 0.1067], ["N", 0.1667, 0.6667, 0.1198], ["N", 0.3333, 1.0, 0.1198], ["N", 0.1667, 0.1667, 0.1198], ["N", 0.3333, 0.5, 0.1198], ["N", 0.5, 0.8333, 0.1198], ["N", 0.5, 0.3333, 0.1198], ["N", 0.6667, 0.6667, 0.1198], ["N", 0.8333, 1.0, 0.1198], ["N", 0.6667, 0.1667, 0.1198], ["N", 0.8333, 0.5, 0.1198], ["N", 0.0, 0.8333, 0.1198], ["N", 1.0, 0.3333, 0.1198], ["Ga", 0.1667, 0.6667, 0.16], ["Ga", 0.3333, 1.0, 0.16], ["Ga", 0.1667, 0.1667, 0.16], ["Ga", 0.3333, 0.5, 0.16], ["Ga", 0.5, 0.8333, 0.16], ["Ga", 0.5, 0.3333, 0.16], ["Ga", 0.6667, 0.6667, 0.16], ["Ga", 0.8333, 1.0, 0.16], ["Ga", 0.6667, 0.1667, 0.16], ["Ga", 0.8333, 0.5, 0.16], ["Ga", 0.0, 0.8333, 0.16], ["Ga", 1.0, 0.3333, 0.16], ["N", 0.0, 0.5, 0.1732], ["N", 0.1667, 0.8333, 0.1732], ["N", 0.0, 0.0, 0.1732], ["N", 0.1667, 0.3333, 0.1732], ["N", 0.3333, 0.6667, 0.1732], ["N", 0.3333, 0.1667, 0.1732], ["N", 0.5, 0.5, 0.1732], ["N", 0.6667, 0.8333, 0.1732], ["N", 0.5, 0.0, 0.1732], ["N", 0.6667, 0.3333, 0.1732], ["N", 0.8333, 0.6667, 0.1732], ["N", 0.8333, 0.1667, 0.1732], ["Ga", 0.0, 0.5, 0.2134], ["Ga", 0.1667, 0.8333, 0.2134], ["Ga", 0.0, 0.0, 0.2134], ["Ga", 0.1667, 0.3333, 0.2134], ["Ga", 0.3333, 0.6667, 0.2134], ["Ga", 0.3333, 0.1667, 0.2134], ["Ga", 0.5, 0.5, 0.2134], ["Ga", 0.6667, 0.8333, 0.2134], ["Ga", 0.5, 0.0, 0.2134], ["Ga", 0.6667, 0.3333, 0.2134], ["Ga", 0.8333, 0.6667, 0.2134], ["Ga", 0.8333, 0.1667, 0.2134], ["N", 0.1667, 0.6667, 0.2265], ["N", 0.3333, 1.0, 0.2265], ["N", 0.1667, 0.1667, 0.2265], ["N", 0.3333, 0.5, 0.2265], ["N", 0.5, 0.8333, 0.2265], ["N", 0.5, 0.3333, 0.2265], ["N", 0.6667, 0.6667, 0.2265], ["N", 0.8333, 1.0, 0.2265], ["N", 0.6667, 0.1667, 0.2265], ["N", 0.8333, 0.5, 0.2265], ["N", 0.0, 0.8333, 0.2265], ["N", 1.0, 0.3333, 0.2265], ["H", 0.3333, 1.0, 0.2475], ["H", 0.1667, 0.1667, 0.2475], ["H", 0.3333, 0.5, 0.2475], ["H", 0.5, 0.8333, 0.2475], ["H", 0.6667, 0.6667, 0.2475], ["H", 0.6667, 0.1667, 0.2475], ["H", 0.8333, 0.5, 0.2475], ["H", 0.0, 0.8333, 0.2475], ["H", 1.0, 0.3333, 0.2475], ["N", 0.4693, 0.1759, 0.8254], ["O", 0.6179, 0.5523, 0.8409], ["Ga", 0.2225, 0.2176, 0.9387], ["O", 0.3731, 0.4291, 0.7098], ["Ga", 0.8057, 0.1822, 0.8982], ["Ga", 0.5724, 0.1673, 0.8566], ["O", 0.8784, 0.0716, 0.9124], ["O", 0.4667, 0.4907, 0.6127], ["O", 0.1563, 0.0582, 0.9174], ["O", 0.935, 0.3556, 0.9135], ["Ga", 0.56, 0.5996, 0.6689], ["Ga", 0.67, 0.6661, 0.9415], ["Ga", 0.4927, 0.3497, 0.6281], ["O", 0.3268, 0.1919, 0.6159], ["O", 0.6682, 0.3224, 0.9645], ["Ga", 0.2109, 0.9287, 0.697], ["O", 0.6394, 0.1386, 0.9165], ["Ga", 0.5054, 0.8305, 0.9483], ["Ga", 0.125, 0.2497, 0.8328], ["Ga", 0.4977, 0.4226, 0.7338], ["N", 0.7667, 0.2095, 0.8613], ["Ga", 0.3324, 0.4938, 0.9482], ["O", 0.4633, 0.713, 0.8575], ["Ga", 0.8188, 0.9037, 0.6438], ["Ga", 0.0817, 0.7578, 0.8507], ["Ga", 0.9128, 0.3949, 0.8473], ["O", 0.9161, 0.9552, 0.6856], ["Ga", 0.3419, 0.2871, 0.6848], ["N", 0.7099, 0.9857, 0.6619], ["N", 0.0744, 0.3913, 0.8345], ["N", 0.8489, 0.5155, 0.6693], ["O", 0.4916, 0.227, 0.884], ["La", 0.9729, 0.9622, 0.8797], ["Ga", 0.0538, 0.8979, 0.9409], ["O", 0.8155, 0.6613, 0.9608], ["O", 0.0477, 0.4552, 0.7132], ["O", 0.0838, 0.8481, 0.7254], ["O", 0.9598, 0.4639, 0.6137], ["Ga", 0.2246, 0.5579, 0.8266], ["O", 0.5959, 0.6752, 0.9078], ["O", 0.7814, 0.8407, 0.7322], ["O", 0.3455, 0.9882, 0.7693], ["O", 0.8033, 0.115, 0.8061], ["Ga", 0.7827, 0.0584, 0.8414], ["O", 0.225, 0.4864, 0.7523], ["O", 0.4677, 0.9779, 0.8687], ["Ga", 0.0814, 0.1132, 0.6978], ["Ga", 0.9751, 0.3136, 0.6283], ["Ga", 0.2869, 0.1258, 0.838], ["O", 0.1799, 0.8406, 0.6122], ["La", 0.8857, 0.548, 0.9226], ["La", 0.3836, 0.0195, 0.9088], ["O", 0.1632, 0.8474, 0.9595], ["La", 0.8207, 0.0248, 0.7639], ["Ga", 0.729, 0.905, 0.6978], ["Ga", 0.8356, 0.0096, 0.948], ["O", 0.3503, 0.8806, 0.6962], ["Ga", 0.9893, 0.4738, 0.6794], ["N", 0.1695, 0.235, 0.6681], ["Ga", 0.6702, 0.3956, 0.6843], ["O", 0.6728, 0.4915, 0.7161], ["O", 0.5739, 0.7151, 0.7002], ["N", 0.3815, 0.5802, 0.8098], ["Ga", 0.3122, 0.5048, 0.6281], ["O", 0.5092, 0.9919, 0.9638], ["O", 0.8804, 0.6786, 0.6141], ["O", 0.5153, 0.9298, 0.8129], ["O", 0.2042, 0.1727, 0.8082], ["O", 0.7952, 0.3866, 0.8166], ["Ga", 0.7544, 0.1512, 0.6821], ["N", 0.1484, 0.3342, 0.6157], ["N", 0.1597, 0.3324, 0.96], ["O", 0.4638, 0.7496, 0.7487], ["O", 0.0467, 0.17, 0.7326], ["O", 0.1613, 0.5964, 0.6662], ["O", 0.9656, 0.9401, 0.779], ["O", 0.9664, 0.0961, 0.8458], ["N", 0.6743, 0.835, 0.9591], ["O", 0.9862, 0.9938, 0.9626], ["Ga", 0.4746, 0.0545, 0.7973], ["O", 0.6831, 0.8585, 0.6133], ["O", 0.2223, 0.7233, 0.8368], ["Ga", 0.6696, 0.1623, 0.9528], ["O", 0.328, 0.3904, 0.9181], ["O", 0.1895, 0.95, 0.8603], ["O", 0.3562, 0.6611, 0.962], ["N", 0.3634, 0.1993, 0.9579], ["O", 0.9344, 0.7951, 0.8383], ["O", 0.7262, 0.9217, 0.8686], ["O", 0.5077, 0.5145, 0.9632], ["Ga", 0.807, 0.591, 0.837], ["La", 0.3048, 0.6164, 0.7078], ["Ga", 0.6588, 0.0052, 0.6264], ["O", 0.911, 0.2776, 0.7629], ["Ga", 0.0366, 0.8423, 0.6304], ["O", 0.9529, 0.7813, 0.9127], ["O", 0.3979, 0.5963, 0.6598], ["O", 0.2573, 0.2522, 0.8592], ["Ga", 0.5575, 0.6811, 0.8265], ["N", 0.519, 0.4009, 0.6655], ["O", 0.8204, 0.1628, 0.6118], ["Ga", 0.9945, 0.336, 0.948], ["O", 0.7998, 0.6149, 0.7987], ["O", 0.4991, 0.9937, 0.6145], ["N", 0.9961, 0.9881, 0.6208], ["La", 0.3096, 0.8017, 0.6463], ["La", 0.8865, 0.7242, 0.7015], ["La", 0.4989, 0.0784, 0.7312], ["N", 0.2683, 0.1154, 0.7065], ["Ga", 0.059, 0.345, 0.74], ["Ga", 0.5306, 0.3561, 0.9482], ["Ga", 0.8347, 0.5099, 0.631], ["Ga", 0.8037, 0.2684, 0.7917], ["La", 0.4753, 0.4277, 0.8808], ["O", 0.7443, 0.7249, 0.6595], ["O", 0.7236, 0.0535, 0.7164], ["O", 0.6279, 0.1857, 0.7749], ["La", 0.5873, 0.3946, 0.7924], ["O", 0.9153, 0.2919, 0.6644], ["O", 0.095, 0.8357, 0.6656], ["O", 0.6352, 0.2168, 0.6907], ["O", 0.4606, 0.8386, 0.9131], ["O", 0.995, 0.4936, 0.962], ["Ga", 0.8611, 0.8036, 0.8028], ["N", 0.9294, 0.5693, 0.8621], ["O", 0.6424, 0.4728, 0.9212], ["La", 0.19, 0.0663, 0.7599], ["O", 0.6618, 0.374, 0.614], ["N", 0.5398, 0.5524, 0.7625], ["O", 0.7091, 0.8245, 0.8099], ["O", 0.3173, 0.6559, 0.6113], ["Ga", 0.3855, 0.583, 0.7721], ["Ga", 0.5706, 0.8059, 0.8886], ["Ga", 0.4137, 0.8437, 0.8426], ["O", 0.4518, 0.262, 0.7524], ["Ga", 0.6024, 0.7072, 0.7397], ["Ga", 0.151, 0.1718, 0.6326], ["N", 0.8366, 0.1693, 0.9638]]}, "structure_after_r2scan": {"lattice_angstrom": [[9.567, 5.524, 0.0], [-9.567, 5.524, 0.0], [0.0, 0.0, 48.683]], "sites_fractional": [["Ga", 0.9974, 0.4985, 0.5759], ["Ga", 0.1675, 0.834, 0.5751], ["Ga", 0.9938, 0.9969, 0.5795], ["Ga", 0.1631, 0.3336, 0.5764], ["Ga", 0.3307, 0.6664, 0.5747], ["Ga", 0.3292, 0.1664, 0.5772], ["Ga", 0.4951, 0.5009, 0.5752], ["Ga", 0.6667, 0.8331, 0.5763], ["Ga", 0.4968, 0.9991, 0.5768], ["Ga", 0.6658, 0.3367, 0.5759], ["Ga", 0.8379, 0.6687, 0.5764], ["Ga", 0.8304, 0.1659, 0.574], ["N", 0.1622, 0.6651, 0.5625], ["N", 0.334, 0.0034, 0.5633], ["N", 0.1612, 0.1635, 0.5644], ["N", 0.3291, 0.4985, 0.562], ["N", 0.4999, 0.8339, 0.5629], ["N", 0.4967, 0.3327, 0.5633], ["N", 0.6678, 0.666, 0.5641], ["N", 0.8337, 0.9997, 0.5629], ["N", 0.6629, 0.1682, 0.5633], ["N", 0.8324, 0.5008, 0.5628], ["N", 0.0002, 0.8369, 0.5633], ["N", 0.9975, 0.3332, 0.5624], ["Ga", 0.1657, 0.6662, 0.5228], ["Ga", 0.334, 0.0011, 0.5232], ["Ga", 0.1653, 0.1656, 0.5239], ["Ga", 0.3324, 0.4995, 0.5226], ["Ga", 0.5004, 0.8338, 0.5231], ["Ga", 0.4992, 0.3328, 0.5232], ["Ga", 0.6672, 0.6668, 0.5234], ["Ga", 0.8344, 0.9997, 0.5231], ["Ga", 0.6656, 0.1668, 0.5231], ["Ga", 0.8334, 0.5003, 0.5229], ["Ga", 1.0, 0.8346, 0.5233], ["Ga", 0.0003, 0.3338, 0.5227], ["N", 0.0, 0.5, 0.5098], ["N", 0.1667, 0.8333, 0.5098], ["N", 0.0, 0.0, 0.5098], ["N", 0.1667, 0.3333, 0.5098], ["N", 0.3333, 0.6667, 0.5098], ["N", 0.3333, 0.1667, 0.5098], ["N", 0.5, 0.5, 0.5098], ["N", 0.6667, 0.8333, 0.5098], ["N", 0.5, 0.0, 0.5098], ["N", 0.6667, 0.3333, 0.5098], ["N", 0.8333, 0.6667, 0.5098], ["N", 0.8333, 0.1667, 0.5098], ["Ga", 0.0, 0.5, 0.4696], ["Ga", 0.1667, 0.8333, 0.4696], ["Ga", 0.0, 0.0, 0.4696], ["Ga", 0.1667, 0.3333, 0.4696], ["Ga", 0.3333, 0.6667, 0.4696], ["Ga", 0.3333, 0.1667, 0.4696], ["Ga", 0.5, 0.5, 0.4696], ["Ga", 0.6667, 0.8333, 0.4696], ["Ga", 0.5, 0.0, 0.4696], ["Ga", 0.6667, 0.3333, 0.4696], ["Ga", 0.8333, 0.6667, 0.4696], ["Ga", 0.8333, 0.1667, 0.4696], ["N", 0.1667, 0.6667, 0.4565], ["N", 0.3333, 1.0, 0.4565], ["N", 0.1667, 0.1667, 0.4565], ["N", 0.3333, 0.5, 0.4565], ["N", 0.5, 0.8333, 0.4565], ["N", 0.5, 0.3333, 0.4565], ["N", 0.6667, 0.6667, 0.4565], ["N", 0.8333, 1.0, 0.4565], ["N", 0.6667, 0.1667, 0.4565], ["N", 0.8333, 0.5, 0.4565], ["N", 0.0, 0.8333, 0.4565], ["N", 1.0, 0.3333, 0.4565], ["Ga", 0.1667, 0.6667, 0.4163], ["Ga", 0.3333, 1.0, 0.4163], ["Ga", 0.1667, 0.1667, 0.4163], ["Ga", 0.3333, 0.5, 0.4163], ["Ga", 0.5, 0.8333, 0.4163], ["Ga", 0.5, 0.3333, 0.4163], ["Ga", 0.6667, 0.6667, 0.4163], ["Ga", 0.8333, 1.0, 0.4163], ["Ga", 0.6667, 0.1667, 0.4163], ["Ga", 0.8333, 0.5, 0.4163], ["Ga", 0.0, 0.8333, 0.4163], ["Ga", 1.0, 0.3333, 0.4163], ["N", 0.0, 0.5, 0.4031], ["N", 0.1667, 0.8333, 0.4031], ["N", 0.0, 0.0, 0.4031], ["N", 0.1667, 0.3333, 0.4031], ["N", 0.3333, 0.6667, 0.4031], ["N", 0.3333, 0.1667, 0.4031], ["N", 0.5, 0.5, 0.4031], ["N", 0.6667, 0.8333, 0.4031], ["N", 0.5, 0.0, 0.4031], ["N", 0.6667, 0.3333, 0.4031], ["N", 0.8333, 0.6667, 0.4031], ["N", 0.8333, 0.1667, 0.4031], ["Ga", 0.0, 0.5, 0.3629], ["Ga", 0.1667, 0.8333, 0.3629], ["Ga", 0.0, 0.0, 0.3629], ["Ga", 0.1667, 0.3333, 0.3629], ["Ga", 0.3333, 0.6667, 0.3629], ["Ga", 0.3333, 0.1667, 0.3629], ["Ga", 0.5, 0.5, 0.3629], ["Ga", 0.6667, 0.8333, 0.3629], ["Ga", 0.5, 0.0, 0.3629], ["Ga", 0.6667, 0.3333, 0.3629], ["Ga", 0.8333, 0.6667, 0.3629], ["Ga", 0.8333, 0.1667, 0.3629], ["N", 0.1667, 0.6667, 0.3498], ["N", 0.3333, 1.0, 0.3498], ["N", 0.1667, 0.1667, 0.3498], ["N", 0.3333, 0.5, 0.3498], ["N", 0.5, 0.8333, 0.3498], ["N", 0.5, 0.3333, 0.3498], ["N", 0.6667, 0.6667, 0.3498], ["N", 0.8333, 1.0, 0.3498], ["N", 0.6667, 0.1667, 0.3498], ["N", 0.8333, 0.5, 0.3498], ["N", 0.0, 0.8333, 0.3498], ["N", 1.0, 0.3333, 0.3498], ["H", 0.3333, 1.0, 0.3288], ["H", 0.1667, 0.1667, 0.3288], ["H", 0.3333, 0.5, 0.3288], ["H", 0.5, 0.8333, 0.3288], ["H", 0.6667, 0.6667, 0.3288], ["H", 0.6667, 0.1667, 0.3288], ["H", 0.8333, 0.5, 0.3288], ["H", 0.0, 0.8333, 0.3288], ["H", 1.0, 0.3333, 0.3288], ["Ga", 0.0012, 0.5025, 0.9996], ["Ga", 0.1677, 0.8361, 0.9976], ["Ga", 0.0003, 0.9973, 0.0012], ["Ga", 0.1634, 0.3277, 0.9997], ["Ga", 0.3327, 0.6638, 0.0007], ["Ga", 0.3392, 0.1701, 0.9966], ["Ga", 0.5027, 0.5028, 0.0024], ["Ga", 0.6696, 0.8331, 0.9994], ["Ga", 0.4972, 0.9964, 0.0023], ["Ga", 0.6705, 0.3344, 0.003], ["Ga", 0.832, 0.6658, 0.9987], ["Ga", 0.8364, 0.1673, 0.0026], ["N", 0.1693, 0.6701, 0.0122], ["N", 0.3329, 0.0021, 0.0125], ["N", 0.1695, 0.1645, 0.0125], ["N", 0.3314, 0.4966, 0.0132], ["N", 0.5006, 0.8299, 0.0134], ["N", 0.5023, 0.3352, 0.0136], ["N", 0.6689, 0.6688, 0.0137], ["N", 0.8342, 0.9982, 0.014], ["N", 0.666, 0.1644, 0.0144], ["N", 0.8362, 0.5031, 0.0134], ["N", 0.9996, 0.8301, 0.0127], ["N", 0.0028, 0.3364, 0.014], ["Ga", 0.1668, 0.6678, 0.0527], ["Ga", 0.3322, 0.0005, 0.0527], ["Ga", 0.1677, 0.1666, 0.0527], ["Ga", 0.3325, 0.4993, 0.0534], ["Ga", 0.5005, 0.8326, 0.0535], ["Ga", 0.4992, 0.3327, 0.0535], ["Ga", 0.6679, 0.6676, 0.0535], ["Ga", 0.8333, 0.9992, 0.0537], ["Ga", 0.6665, 0.1662, 0.0542], ["Ga", 0.8344, 0.5015, 0.0534], ["Ga", 1.0, 0.8324, 0.0528], ["Ga", 0.001, 0.3345, 0.0536], ["N", 0.0, 0.5, 0.0665], ["N", 0.1667, 0.8333, 0.0665], ["N", 0.0, 0.0, 0.0665], ["N", 0.1667, 0.3333, 0.0665], ["N", 0.3333, 0.6667, 0.0665], ["N", 0.3333, 0.1667, 0.0665], ["N", 0.5, 0.5, 0.0665], ["N", 0.6667, 0.8333, 0.0665], ["N", 0.5, 0.0, 0.0665], ["N", 0.6667, 0.3333, 0.0665], ["N", 0.8333, 0.6667, 0.0665], ["N", 0.8333, 0.1667, 0.0665], ["Ga", 0.0, 0.5, 0.1067], ["Ga", 0.1667, 0.8333, 0.1067], ["Ga", 0.0, 0.0, 0.1067], ["Ga", 0.1667, 0.3333, 0.1067], ["Ga", 0.3333, 0.6667, 0.1067], ["Ga", 0.3333, 0.1667, 0.1067], ["Ga", 0.5, 0.5, 0.1067], ["Ga", 0.6667, 0.8333, 0.1067], ["Ga", 0.5, 0.0, 0.1067], ["Ga", 0.6667, 0.3333, 0.1067], ["Ga", 0.8333, 0.6667, 0.1067], ["Ga", 0.8333, 0.1667, 0.1067], ["N", 0.1667, 0.6667, 0.1198], ["N", 0.3333, 1.0, 0.1198], ["N", 0.1667, 0.1667, 0.1198], ["N", 0.3333, 0.5, 0.1198], ["N", 0.5, 0.8333, 0.1198], ["N", 0.5, 0.3333, 0.1198], ["N", 0.6667, 0.6667, 0.1198], ["N", 0.8333, 1.0, 0.1198], ["N", 0.6667, 0.1667, 0.1198], ["N", 0.8333, 0.5, 0.1198], ["N", 0.0, 0.8333, 0.1198], ["N", 1.0, 0.3333, 0.1198], ["Ga", 0.1667, 0.6667, 0.16], ["Ga", 0.3333, 1.0, 0.16], ["Ga", 0.1667, 0.1667, 0.16], ["Ga", 0.3333, 0.5, 0.16], ["Ga", 0.5, 0.8333, 0.16], ["Ga", 0.5, 0.3333, 0.16], ["Ga", 0.6667, 0.6667, 0.16], ["Ga", 0.8333, 1.0, 0.16], ["Ga", 0.6667, 0.1667, 0.16], ["Ga", 0.8333, 0.5, 0.16], ["Ga", 0.0, 0.8333, 0.16], ["Ga", 1.0, 0.3333, 0.16], ["N", 0.0, 0.5, 0.1732], ["N", 0.1667, 0.8333, 0.1732], ["N", 0.0, 0.0, 0.1732], ["N", 0.1667, 0.3333, 0.1732], ["N", 0.3333, 0.6667, 0.1732], ["N", 0.3333, 0.1667, 0.1732], ["N", 0.5, 0.5, 0.1732], ["N", 0.6667, 0.8333, 0.1732], ["N", 0.5, 0.0, 0.1732], ["N", 0.6667, 0.3333, 0.1732], ["N", 0.8333, 0.6667, 0.1732], ["N", 0.8333, 0.1667, 0.1732], ["Ga", 0.0, 0.5, 0.2134], ["Ga", 0.1667, 0.8333, 0.2134], ["Ga", 0.0, 0.0, 0.2134], ["Ga", 0.1667, 0.3333, 0.2134], ["Ga", 0.3333, 0.6667, 0.2134], ["Ga", 0.3333, 0.1667, 0.2134], ["Ga", 0.5, 0.5, 0.2134], ["Ga", 0.6667, 0.8333, 0.2134], ["Ga", 0.5, 0.0, 0.2134], ["Ga", 0.6667, 0.3333, 0.2134], ["Ga", 0.8333, 0.6667, 0.2134], ["Ga", 0.8333, 0.1667, 0.2134], ["N", 0.1667, 0.6667, 0.2265], ["N", 0.3333, 1.0, 0.2265], ["N", 0.1667, 0.1667, 0.2265], ["N", 0.3333, 0.5, 0.2265], ["N", 0.5, 0.8333, 0.2265], ["N", 0.5, 0.3333, 0.2265], ["N", 0.6667, 0.6667, 0.2265], ["N", 0.8333, 1.0, 0.2265], ["N", 0.6667, 0.1667, 0.2265], ["N", 0.8333, 0.5, 0.2265], ["N", 0.0, 0.8333, 0.2265], ["N", 1.0, 0.3333, 0.2265], ["H", 0.3333, 1.0, 0.2475], ["H", 0.1667, 0.1667, 0.2475], ["H", 0.3333, 0.5, 0.2475], ["H", 0.5, 0.8333, 0.2475], ["H", 0.6667, 0.6667, 0.2475], ["H", 0.6667, 0.1667, 0.2475], ["H", 0.8333, 0.5, 0.2475], ["H", 0.0, 0.8333, 0.2475], ["H", 1.0, 0.3333, 0.2475], ["N", 0.4768, 0.1706, 0.8248], ["O", 0.627, 0.5479, 0.8405], ["Ga", 0.2235, 0.2179, 0.9381], ["O", 0.3784, 0.4272, 0.7096], ["Ga", 0.8083, 0.1812, 0.8988], ["Ga", 0.5837, 0.1687, 0.8556], ["O", 0.8743, 0.0635, 0.9122], ["O", 0.464, 0.4866, 0.6128], ["O", 0.1563, 0.0575, 0.9173], ["O", 0.9398, 0.3539, 0.9138], ["Ga", 0.5641, 0.5965, 0.6693], ["Ga", 0.6706, 0.6669, 0.9417], ["Ga", 0.4941, 0.3487, 0.6284], ["O", 0.3289, 0.1901, 0.6159], ["O", 0.666, 0.3185, 0.9647], ["Ga", 0.2117, 0.9241, 0.6975], ["O", 0.6406, 0.1375, 0.9164], ["Ga", 0.5055, 0.8298, 0.9476], ["Ga", 0.1365, 0.2504, 0.8331], ["Ga", 0.502, 0.4204, 0.7337], ["N", 0.7758, 0.2108, 0.862], ["Ga", 0.3322, 0.4928, 0.9479], ["O", 0.4703, 0.7097, 0.8569], ["Ga", 0.8212, 0.9016, 0.6449], ["Ga", 0.0891, 0.7548, 0.8513], ["Ga", 0.9232, 0.3938, 0.8481], ["O", 0.9179, 0.9523, 0.6852], ["Ga", 0.3451, 0.2836, 0.685], ["N", 0.7124, 0.983, 0.6625], ["N", 0.0827, 0.3891, 0.8351], ["N", 0.8526, 0.5121, 0.6694], ["O", 0.4976, 0.2258, 0.8828], ["La", 0.9728, 0.9527, 0.8793], ["Ga", 0.0582, 0.8992, 0.9409], ["O", 0.8131, 0.6576, 0.9609], ["O", 0.0479, 0.4529, 0.714], ["O", 0.0834, 0.8432, 0.7255], ["O", 0.9605, 0.4607, 0.6137], ["Ga", 0.2337, 0.5556, 0.8276], ["O", 0.6075, 0.6793, 0.9073], ["O", 0.786, 0.8396, 0.733], ["O", 0.3485, 0.9865, 0.7685], ["O", 0.7988, 0.1079, 0.8075], ["Ga", 0.7967, 0.0643, 0.843], ["O", 0.2302, 0.482, 0.7519], ["O", 0.4833, 0.9777, 0.8673], ["Ga", 0.0848, 0.1102, 0.6976], ["Ga", 0.9771, 0.3118, 0.629], ["Ga", 0.2972, 0.1252, 0.838], ["O", 0.1834, 0.8435, 0.6123], ["La", 0.8852, 0.5443, 0.9215], ["La", 0.3838, 0.0166, 0.9054], ["O", 0.1649, 0.8486, 0.9602], ["La", 0.8241, 0.0196, 0.7653], ["Ga", 0.7332, 0.904, 0.6989], ["Ga", 0.8351, 0.0076, 0.9479], ["O", 0.3509, 0.8754, 0.696], ["Ga", 0.9931, 0.4708, 0.6798], ["N", 0.1733, 0.2348, 0.6681], ["Ga", 0.6734, 0.3929, 0.6843], ["O", 0.6769, 0.4879, 0.7161], ["O", 0.5818, 0.7125, 0.7005], ["N", 0.3853, 0.569, 0.81], ["Ga", 0.3109, 0.5025, 0.6293], ["O", 0.5102, 0.9891, 0.964], ["O", 0.8855, 0.6764, 0.6138], ["O", 0.507, 0.9135, 0.8099], ["O", 0.2124, 0.1697, 0.8084], ["O", 0.8005, 0.3828, 0.8179], ["Ga", 0.7575, 0.1483, 0.6827], ["N", 0.1493, 0.3321, 0.6159], ["N", 0.1605, 0.3318, 0.96], ["O", 0.4669, 0.744, 0.7488], ["O", 0.0486, 0.1666, 0.7321], ["O", 0.1644, 0.5891, 0.6657], ["O", 0.9731, 0.9396, 0.7795], ["O", 0.9786, 0.0982, 0.847], ["N", 0.673, 0.8338, 0.9592], ["O", 0.9843, 0.9897, 0.9627], ["Ga", 0.4789, 0.0498, 0.7963], ["O", 0.6861, 0.8583, 0.6135], ["O", 0.2286, 0.7194, 0.8378], ["Ga", 0.6683, 0.1595, 0.9526], ["O", 0.3307, 0.3916, 0.9178], ["O", 0.199, 0.9477, 0.8616], ["O", 0.3562, 0.6606, 0.9618], ["N", 0.3626, 0.2015, 0.9581], ["O", 0.9442, 0.7909, 0.8379], ["O", 0.7327, 0.9162, 0.8674], ["O", 0.5077, 0.5145, 0.9631], ["Ga", 0.8164, 0.5834, 0.8361], ["La", 0.3087, 0.612, 0.7082], ["Ga", 0.6621, 0.004, 0.6271], ["O", 0.9229, 0.2728, 0.7653], ["Ga", 0.038, 0.8408, 0.6308], ["O", 0.9611, 0.7782, 0.913], ["O", 0.4037, 0.5968, 0.6601], ["O", 0.2716, 0.2552, 0.8589], ["Ga", 0.5636, 0.6755, 0.8255], ["N", 0.5223, 0.3983, 0.6655], ["O", 0.8224, 0.1618, 0.6121], ["Ga", 0.9952, 0.3351, 0.9484], ["O", 0.812, 0.6101, 0.7979], ["O", 0.5021, 0.9918, 0.6148], ["N", 0.9977, 0.9865, 0.6209], ["La", 0.31, 0.8006, 0.6469], ["La", 0.8869, 0.7193, 0.7021], ["La", 0.5035, 0.0771, 0.7308], ["N", 0.2698, 0.1108, 0.7063], ["Ga", 0.0617, 0.3411, 0.7404], ["Ga", 0.5306, 0.3544, 0.9479], ["Ga", 0.8373, 0.5085, 0.6314], ["Ga", 0.8087, 0.2651, 0.7926], ["La", 0.4816, 0.4294, 0.88], ["O", 0.7473, 0.7193, 0.6586], ["O", 0.7271, 0.0525, 0.7171], ["O", 0.6356, 0.1822, 0.7746], ["La", 0.5928, 0.3908, 0.7919], ["O", 0.9186, 0.2883, 0.665], ["O", 0.0971, 0.831, 0.6657], ["O", 0.6366, 0.213, 0.6903], ["O", 0.4629, 0.8352, 0.9122], ["O", 0.9948, 0.4925, 0.9621], ["Ga", 0.8692, 0.7973, 0.8022], ["N", 0.9375, 0.5666, 0.8626], ["O", 0.6426, 0.4688, 0.9209], ["La", 0.1939, 0.0649, 0.7598], ["O", 0.6635, 0.3752, 0.6138], ["N", 0.5441, 0.5482, 0.7626], ["O", 0.7133, 0.8137, 0.8078], ["O", 0.3165, 0.6525, 0.6116], ["Ga", 0.389, 0.5778, 0.7723], ["Ga", 0.5766, 0.8065, 0.8878], ["Ga", 0.4217, 0.8407, 0.8414], ["O", 0.4575, 0.2591, 0.752], ["Ga", 0.6072, 0.7042, 0.7401], ["Ga", 0.1529, 0.1698, 0.6329], ["N", 0.8362, 0.1676, 0.9637]]}, "definitions": "The barrier for holes is the channel's valence edge less the insulator's, and that for electrons is the insulator's conduction edge less the channel's. By our own rule, the glass's valence edge passes over one filled level for every 20 anions, which in oxides usually puts it 0.2 to 0.7 eV under the highest, and with nitrogen can put it further. Its conduction edge passes over up to as many empty levels that are spread over fewer than ten atoms.", "run_times": ["r²SCAN and HSE06 on the channel's crystal (4 atoms): 11 s on 16 vCPUs (Intel Xeon).", "melt, quench and vibrations of the glass with PET-MAD, 6 runs (118 atoms): 1,920 to 2,271 s each on 4 vCPUs (AMD EPYC).", "r²SCAN relaxation of the glass in the DFT code, 6 runs (118 atoms): 245 to 579 s each on 16 vCPUs (AMD EPYC, Intel Xeon).", "levels of the glass in the DFT code, once with HSE06 and twice with dielectric-dependent PBE0, 6 runs (118 atoms): 449 to 934 s each on 16 vCPUs (AMD EPYC, Intel Xeon).", "melt and quench of the insulator on the channel with PET-MAD, 10 runs (306 atoms): 1,355 to 2,861 s each on 16 vCPUs (AMD EPYC).", "r²SCAN relaxation of the stack in the DFT code, 10 runs (396 atoms): 473 to 1,225 s each on 16 vCPUs (AMD EPYC, Intel Xeon)."]}